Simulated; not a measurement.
{"formula": "Ti6WRu5", "space_group": "Immm", "property": "Bader charges", "method": {"name": "r²SCAN, with Bader's analysis of the density", "program": "our DFT code", "known_error": "In our tests on over 100 crystals, our DFT code's and VASP's mean charges of an element differed by 0.01 e in the median, and by about 0.3 e at most, in perchlorates, where our DFT code's match a calculation with all the electrons."}, "notes": ["Sites are numbered by element in the order of the structure's list, and are given only where an element's atoms differ by 0.05 e or more.", "A Bader charge is not an oxidation state: in a salt it's usually smaller, and in an alloy it also counts how the atoms share the space.", "Our own script averages the atoms' charges, and gives any maximum of the density on a bond between two like atoms of a non-metal or metalloid to those atoms.", "Electrons between the atoms, as in an electride, count as an atom's unless the density has a maximum there.", "The values leave out spin–orbit coupling."], "values": {"mean_charges_e": {"Ti": 1.38, "W": -1.05, "Ru": -1.45}, "charges_of_unlike_sites_e": {"Ru1": -1.46, "Ru2": -1.47, "Ru3": -1.42}, "mean_basin_volumes_Å3": {"Ti": 9.3, "W": 20.3, "Ru": 19.9}}, "structure": {"cell": {"a": 4.359, "b": 6.159, "c": 13.073}, "sites": [["Ti", "4g", 0, 0.2514, 0], ["Ti", "8l", 0, 0.2498, 0.3329], ["W", "2b", 0, 0.5, 0.5], ["Ru", "2c", 0.5, 0.5, 0], ["Ru", "4i", 0, 0, 0.1681], ["Ru", "4j", 0.5, 0, 0.3331]], "relaxed_in": "r²SCAN", "starting_structure": "a calculated one from the Alexandria database"}, "ground_state": {"method": "r²SCAN", "program": "our DFT code", "energy_above_hull_meV_per_atom": 39, "magnetic_order": "none"}, "run_times": {"this_property": ["Our DFT code, r²SCAN single point with Bader charges (12 atoms, 480 k-points): 38 s on 4 vCPUs (AMD EPYC)."]}}